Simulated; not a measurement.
{"formula": "CaPd4Ga8", "space_group": "I4/mmm", "property": "optical response and colour of a metal", "method": {"name": "r²SCAN", "program": "dft", "known_error": "In our tests on 21 metals, its reflectance near 633 nm missed the measured one by 4 percentage points in the median, but by 19 to 28 in copper, TiN and AuAl₂, and in an earlier test by 38 in VN."}, "notes": ["The spectrum is that of independent particles, without local fields or spin–orbit coupling. The free electrons' damping isn't calculated, but taken as 0.1 eV. The transitions between bands are smeared by 0.1 eV, and their lifetimes, which would smooth peaks and dips, are left out.", "A reflectance is a flat surface's at normal incidence, and the colour is that of its mirror reflection in daylight. They and ε are means over polarisations. The film is free-standing and has that mean ε, and the sunlight is AM1.5G. The sphere is far smaller than the wavelength, and a value for a range is a mean over photon energy.", "The lowest plasmon is taken as the first energy at which ε₁ rises through zero with an ε₂ under 2, or under 5 if that zero is sharp. The strongest peak of energy loss can lie far higher. Over 8 eV ε₁ often grazes zero, so the plasmon can be many eV wide, and another zero could have counted. Its energy hasn't been tested against measurement."], "structure": {"cell": {"a": 8.773, "c": 5.515}, "sites": [["Ca", "2a", 0, 0, 0], ["Pd", "8f", 0.25, 0.25, 0.25], ["Ga", "8i", 0.3509, 0, 0], ["Ga", "8j", 0.2791, 0.5, 0]], "relaxed_in": "r²SCAN", "starting_structure": "a calculated one from the Alexandria database"}, "values": {"unscreened_plasma_energy_of_free_electrons_eV": 4.71, "least_unscreened_plasma_energy_over_polarisations_eV": 3.91, "polarisation_of_plasmon_and_onset": "across c", "lowest_plasmon_eV": 14.36, "interband_onset_eV": null, "reflectance_percent": {"450 nm": 61, "550 nm": 61, "633 nm": 62, "650 nm": 61}, "permittivity_at_633_nm": {"ε1": -4.5, "ε2": 25}, "interband_ε2": {"0.5 eV": 74, "0.75 eV": 55, "1 eV": 41, "1.25 eV": 31, "1.5 eV": 28, "2 eV": 24, "3 eV": 11, "5 eV": 7.9}, "plasmonic_quality_−ε1/ε2_at_633_nm": 0.18, "colour_CIELAB": {"L*": 83, "a*": -1, "b*": 1, "C*": 2}, "sunlight_absorbed_by_an_opaque_piece_percent": 36, "daylight_through_a_10_nm_film_percent": 19, "width_of_hyperbolic_range_eV": 0.0, "absorption_of_a_small_sphere_in_water_um2_per_um3": {"400 to 700 nm": 15, "700 to 1350 nm": 4.2}, "mean_interband_ε2_from_800_to_2500_nm": 43}, "ground_state": {"method": "r²SCAN", "program": "dft", "energy_above_hull_meV_per_atom": 51, "magnetic_order": "none"}, "notes_on_the_results": {"notes": ["The free electrons' plasma energy is 4.71 eV (5.1 across c and 3.9 along c). The plasmon is given for light polarised across c, where the crystal conducts best. With the transitions between bands, the lowest plasmon lies at 14.36 eV, where that polarisation's ε₁ rises through zero and ε₂, with the free electrons' part, is 0.71.", "For light polarised across c, the ε₂ of the transitions between bands is already over 1 at 0.3 eV, the lowest energy that is looked at, so no onset is given. A clear window, in which it stays under 1 just above the plasmon, is looked for only where the plasmon lies under 5 eV.", "At 633 nm, by axis, ε is −9.1 + 24i across c and 4.6 + 27i along c. Depending on the polarisation, it reflects 64% across c and 56% along c, a contrast of 9 points by the unrounded values.", "The absorption of a small sphere of it in water has no strong, clear peak between 0.5 and 5 eV, but rises to 67 μm² per μm³ by 5 eV. The sphere's plasmon needs ε₁ near −3.5 and a small ε₂.", "From 0.81 eV to 2.19 eV, ε₁ is negative for one polarisation and positive for another. But to count as hyperbolic it has to be larger in size than ε₂ in both, and no such range is 0.05 eV wide. Within that stretch it comes nearest at 1.48 eV, where ε is −12 + 29i across c and 7.5 + 28i along c."]}, "run_times": {"this_property": ["r²SCAN single point with independent-particle optics (13 atoms, 320 k-points, 80-point k-mesh for the optics, 184 bands, k·p interpolation between the k-points): 2.1 min on 4 vCPUs (Intel Xeon)."]}}